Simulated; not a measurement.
{"formula": "WRh2Pd4", "space_group": "C2/m", "property": "relaxed structure and formation energy", "method": {"name": "r²SCAN", "program": "dft", "known_error": "On alloys and other crystals with few anions or none in our tests, it missed measured formation enthalpies by 0.05 eV per atom and volumes by 1.5% on average. Its competing phases and elements may have used any of our builds. Put on one zero, their energies agreed within 0.13 meV per atom in nine of ten, but about one magnetic run in fifty ended in another state."}, "notes": ["A learned potential took the relaxation's first steps, and DFT finished it. No distortion of lower symmetry was looked for, except any that an order of spins or orbitals brings, so the crystal may be unstable against one.", "The values with spin–orbit coupling rest on a further run, with no atom moved. All the others leave it out.", "The hull is built from a list of measured and predicted phases of these elements, in the same method. Most of those were relaxed by a learned potential and then loosely by DFT, which in a few left the potential's cell as it was.", "In our tests the cohesive energies of 22 transition metals missed by 0.4 eV per atom on average, and a compound carries its elements' errors in proportion.", "The states at the Fermi level are averaged over about 0.1 eV.", "A label such as Pd1 counts that element's sites, in the structure's order.", "The formation energy is relative to bcc W, fcc Rh and fcc Pd (ferromagnetic in r²SCAN, unlike the real metal; the moments lower that metal by about 10 meV per Pd atom).", "Our list of phases has no other structure of this formula, so none was compared."], "values": {"formation_energy_eV_per_atom": -0.091, "energy_above_hull_meV_per_atom": 62, "cohesive_energy_eV_per_atom": 5.13, "band_gap_eV": 0.0, "states_at_fermi_level_per_eV_per_atom": 0.69, "unenhanced_sommerfeld_coefficient_mJ_per_K2_per_mol_of_atoms": 1.63, "density_g_per_cm3": 13.28, "volume_Å3_per_atom": 14.56, "magnetic_order": "none", "formation_energy_with_spin_orbit_eV_per_atom": -0.086, "band_gap_with_spin_orbit_eV": 0.0, "states_at_fermi_level_with_spin_orbit_per_eV_per_atom": 0.69, "dimensions_of_bonding": 3, "is_polar": false, "nearest_neighbours_Å": {"Rh–Pd": 2.67, "W–Rh": 2.68, "Pd–Pd": 2.71}, "neighbours": {"W": "6 Rh (4 at 2.68 and 2 at 2.75 Å) and 6 Pd (2 at 2.72 and 4 at 2.73 Å) [cuboctahedron]", "Rh": "7 Pd at 2.67 to 2.88 Å, 3 W (2 at 2.68 and 1 at 2.75 Å) and 2 Rh at 2.68 Å [cuboctahedron]", "Pd1": "8 Pd at 2.71 to 2.82 Å, 1 W at 2.72 Å and 3 Rh (2 at 2.75 and 1 at 2.88 Å) [cuboctahedron]", "Pd2": "4 Rh (1 at 2.67, 1 at 2.71 and 2 at 2.77 Å), 6 Pd at 2.71 to 2.81 Å and 2 W at 2.73 Å [cuboctahedron]"}, "shortest_distances_of_other_pairs_Å": {"W–W": 3.85}, "lowest_mixture_of_other_formulas": [{"formula": "WPd8", "space_group": "I4/mmm", "share_of_atoms": 0.429, "formation_energy_eV_per_atom": -0.107, "structure_is_from": "Alexandria"}, {"formula": "WRh3", "space_group": "P6_3/mmc", "share_of_atoms": 0.381, "formation_energy_eV_per_atom": -0.28, "structure_is_from": "the Materials Project"}, {"formula": "Pd", "share_of_atoms": 0.191}], "energy_above_that_mixture_meV_per_atom": 62}, "structure": {"cell": {"a": 8.615, "b": 3.848, "c": 6.221, "beta": 98.67}, "sites": [["W", "2a", 0, 0, 0], ["Rh", "4i", 0.2911, 0, 0.8692], ["Pd", "4i", 0.1448, 0, 0.4206], ["Pd", "4i", 0.4305, 0, 0.283]], "relaxed_in": "r²SCAN", "before_relaxation": {"source": "a calculated one from the Alexandria database", "space_group": "C2/m", "cell": {"a": 8.711, "b": 3.882, "c": 6.269, "beta": 98.62}, "sites": [["W", "2a", 0, 0, 0], ["Rh", "4i", 0.2909, 0, 0.8684], ["Pd", "4i", 0.1446, 0, 0.4213], ["Pd", "4i", 0.4305, 0, 0.2826]]}}, "notes_on_the_results": {"notes": ["No lower state came from starting with parallel or opposed spins."]}, "run_times": {"relaxation_and_ground_state": ["The learned potential PET-MAD, first guess at the structure, which DFT may not use (7 atoms): 10 s on 4 vCPUs (Intel Xeon).", "r²SCAN single point, 7 runs (7 atoms): from 11 s (100 k-points, spin-polarised) to 31 s (320 k-points, spin-polarised, light settings) on 4 vCPUs (AMD EPYC), summing to 2.0 min.", "r²SCAN single point, 5 runs: from 9 s (7 atoms, 972 k-points) to 29 s (14 atoms, 192 k-points, spin-polarised, light settings) on 16 vCPUs (AMD EPYC), summing to 73 s.", "r²SCAN relaxation (7 atoms, 400 k-points, 5 steps): 11 s on 16 vCPUs (AMD EPYC).", "r²SCAN single point with band energies (7 atoms, 480 k-points, bands at 593 k-points): 16 s on 16 vCPUs (AMD EPYC).", "r²SCAN single point with density of states (7 atoms, 240 k-points, 1,920-point k-mesh for the density of states): 10 s on 16 vCPUs (AMD EPYC).", "r²SCAN+SOC single point with density of states (7 atoms, 240 k-points, 1,920-point k-mesh for the density of states): 39 s on 16 vCPUs (AMD EPYC).", "Together these used 49 vCPU-minutes."]}}